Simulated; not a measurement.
{"formula": "VIr3", "space_group": "Pm-3m", "property": "optical response and colour of a metal", "method": {"name": "r²SCAN", "program": "dft", "known_error": "In our tests on 21 metals, its reflectance near 633 nm missed the measured one by 4 percentage points in the median, but by 19 to 28 in copper, TiN and AuAl₂, and in an earlier test by 38 in VN."}, "notes": ["The spectrum is that of independent particles, without local fields or spin–orbit coupling. The free electrons' damping isn't calculated, but taken as 0.1 eV. The transitions between bands are smeared by 0.1 eV, and their lifetimes, which would smooth peaks and dips, are left out.", "A reflectance is a flat surface's at normal incidence, and the colour is that of its mirror reflection in daylight. They and ε are means over polarisations. The film is free-standing and has that mean ε, and the sunlight is AM1.5G. The sphere is far smaller than the wavelength, and a value for a range is a mean over photon energy. The dip is the lowest clear local minimum from 390 to 750 nm, and its place is only rough.", "The lowest plasmon is taken as the first energy at which ε₁ rises through zero with an ε₂ under 2, or under 5 if that zero is sharp.", "The remaining notes are on the crystal's structure and ground state.", "A real form can lie above another if it is made at high pressure or temperature. DFT can also misrank two forms, as r²SCAN puts rutile above anatase, and hcp Co above bcc."], "caution": "The crystal's structure or ground state is in some doubt; see the notes after the results.", "values": {"unscreened_plasma_energy_of_free_electrons_eV": 5.59, "lowest_plasmon_eV": null, "interband_onset_eV": null, "reflectance_percent": {"450 nm": 71, "550 nm": 66, "633 nm": 66, "650 nm": 67}, "permittivity_at_633_nm": {"ε1": -0.78, "ε2": 44}, "dip_in_reflectance": {"wavelength_nm": 610, "reflectance_percent": 65}, "interband_ε2": {"0.5 eV": 51, "0.75 eV": 53, "1 eV": 65, "1.25 eV": 67, "1.5 eV": 62, "2 eV": 43, "3 eV": 32, "5 eV": 10}, "plasmonic_quality_−ε1/ε2_at_633_nm": 0.02, "colour_CIELAB": {"L*": 85, "a*": 1, "b*": -4, "C*": 4}, "sunlight_absorbed_by_an_opaque_piece_percent": 31, "daylight_through_a_10_nm_film_percent": 8, "absorption_of_a_small_sphere_in_water_um2_per_um3": {"400 to 700 nm": 6.0, "700 to 1350 nm": 2.2}, "mean_interband_ε2_from_800_to_2500_nm": 63}, "structure": {"cell": {"a": 3.809}, "sites": [["V", "1a", 0, 0, 0], ["Ir", "3c", 0, 0.5, 0.5]], "relaxed_in": "r²SCAN", "starting_structure": "a measured one from the Crystallography Open Database"}, "ground_state": {"method": "r²SCAN", "program": "dft", "energy_above_hull_meV_per_atom": 19, "magnetic_order": "none"}, "notes_on_the_results": {"notes": ["The mean ε₁ first rises through zero at 0.75 eV, but with an ε₂ of 61 that is too damped to count as a plasmon. The mean ε has no plasmon up to 24 eV.", "Up to 8 eV, the mean ε₂ of the transitions between bands has a local peak of 75 at 1.2 eV. It is already over 1 at 0.3 eV, the lowest energy that is looked at, so no onset is given.", "The absorption of a small sphere of it in water has no strong, clear peak between 0.5 and 5 eV, but rises to 42 μm² per μm³ by 5 eV. The sphere's plasmon needs ε₁ near −3.5 and a small ε₂.", "The remaining notes are on the crystal's structure and ground state.", "The crystal lies 19 meV per atom above another structure of this formula, one from the Materials Project in space group P6_3/mmc."]}, "run_times": {"this_property": ["r²SCAN single point with independent-particle optics (4 atoms, 1,024 k-points, 38 empty bands): 83 s on 4 vCPUs (AMD EPYC)."]}}